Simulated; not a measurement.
{"formula": "V5Sb(PO4)6", "space_group": "P1", "property": "relaxed structure and formation energy", "method": {"name": "r²SCAN+U (U = 1 eV on V)", "program": "dft", "known_error": "On oxides and halides with a U in our tests, it missed measured formation enthalpies by 0.03 eV per atom and volumes by 1% on average. Its competing phases and elements may have used any of our builds. Put on one zero, their energies agreed within 0.13 meV per atom in nine of ten, but about one magnetic run in fifty ended in another state."}, "notes": ["A learned potential took the relaxation's first steps, and DFT finished it. No distortion of lower symmetry was looked for, except any that an order of spins or orbitals brings, so the crystal may be unstable against one.", "The values with spin–orbit coupling rest on a further run, with no atom moved and the spins started along c. All the others leave it out.", "The hull is built from a list of measured and predicted phases of these elements, in the same method. Most of those were relaxed by a learned potential and then loosely by DFT, which in a few left the potential's cell as it was.", "The energies of the metals with a U, and of O₂, F₂ and Cl₂, each have a shift that is fitted to measured formation enthalpies.", "A label such as V1 counts that element's sites, in the structure's order.", "The formation energy is relative to V's fitted energy, rhombohedral Sb, black P (measured enthalpies usually start from red P or else from white P, which lies higher) and O₂'s fitted energy.", "In our tests on oxides, the gap in r²SCAN with a U missed measured ones by 0.5 eV on average, and was about as often too wide as too narrow.", "r²SCAN+U can choose the wrong magnetic order, or give one to a crystal that really has none.", "With a U, an order of the d orbitals can distort a crystal far more than it really does."], "caution": "Some of these results are doubtful; see the notes after them.", "structure": {"cell": {"a": 8.236, "b": 8.332, "c": 8.354, "alpha": 62.74, "beta": 63.36, "gamma": 63.35}, "sites": [["V", "1a", 0, 0, 0], ["V", "1a", 0.1472, 0.1418, 0.1427], ["V", "1a", 0.3536, 0.3555, 0.3591], ["V", "1a", 0.5052, 0.5048, 0.5008], ["V", "1a", 0.6532, 0.6502, 0.6493], ["Sb", "1a", 0.8454, 0.8423, 0.8432], ["P", "1a", 0.0745, 0.4448, 0.7541], ["P", "1a", 0.2556, 0.9506, 0.5482], ["P", "1a", 0.4434, 0.753, 0.0707], ["P", "1a", 0.5487, 0.2572, 0.9524], ["P", "1a", 0.7553, 0.0719, 0.4423], ["P", "1a", 0.9503, 0.5459, 0.254], ["O", "1a", 0.0689, 0.2448, 0.9032], ["O", "1a", 0.0818, 0.5739, 0.8296], ["O", "1a", 0.0956, 0.9386, 0.7464], ["O", "1a", 0.1064, 0.5014, 0.3303], ["O", "1a", 0.1946, 0.9825, 0.387], ["O", "1a", 0.2397, 0.9006, 0.0669], ["O", "1a", 0.2703, 0.4181, 0.5956], ["O", "1a", 0.3245, 0.1092, 0.509], ["O", "1a", 0.3912, 0.1909, 0.9798], ["O", "1a", 0.4122, 0.7539, 0.5732], ["O", "1a", 0.414, 0.5933, 0.2654], ["O", "1a", 0.5044, 0.3246, 0.1101], ["O", "1a", 0.5243, 0.6876, 0.9021], ["O", "1a", 0.5682, 0.8332, 0.082], ["O", "1a", 0.5756, 0.4124, 0.7538], ["O", "1a", 0.5951, 0.2654, 0.4163], ["O", "1a", 0.6876, 0.9018, 0.5183], ["O", "1a", 0.7509, 0.0976, 0.9414], ["O", "1a", 0.7508, 0.572, 0.4081], ["O", "1a", 0.8349, 0.0759, 0.5714], ["O", "1a", 0.9045, 0.0703, 0.2433], ["O", "1a", 0.9051, 0.5222, 0.6838], ["O", "1a", 0.9434, 0.7465, 0.0952], ["O", "1a", 0.981, 0.3901, 0.1898]], "relaxed_in": "r²SCAN+U (U = 1 eV on V)", "before_relaxation": {"source": "a calculated one from the Materials Project", "space_group": "R3", "cell": {"a": 8.768, "c": 20.913}, "sites": [["V", "3a", 0, 0, 0], ["V", "3a", 0, 0, 0.1431], ["V", "3a", 0, 0, 0.3541], ["V", "3a", 0, 0, 0.4982], ["V", "3a", 0, 0, 0.6421], ["Sb", "3a", 0, 0, 0.8494], ["P", "9b", 0.0005, 0.3067, 0.7467], ["P", "9b", 0.0068, 0.7122, 0.2509], ["O", "9b", 0.002, 0.1702, 0.419], ["O", "9b", 0.0064, 0.2332, 0.8126], ["O", "9b", 0.0196, 0.8252, 0.9321], ["O", "9b", 0.0256, 0.8253, 0.3099], ["O", "9b", 0.1411, 0.469, 0.3581], ["O", "9b", 0.1407, 0.6732, 0.8567], ["O", "9b", 0.1653, 0.4946, 0.7374], ["O", "9b", 0.1682, 0.6847, 0.2417]]}}, "values": {"formation_energy_eV_per_atom": -2.406, "energy_above_hull_meV_per_atom": 92, "band_gap_eV": 0.3, "gap_is_direct": false, "least_direct_gap_eV": 0.31, "density_g_per_cm3": 3.62, "volume_Å3_per_atom": 12.05, "magnetic_order": "ferrimagnetic", "kind_of_order_is_decided_in_this_method": false, "net_moment_μB_per_formula_unit": 2.0, "formation_energy_with_spin_orbit_eV_per_atom": -2.405, "band_gap_with_spin_orbit_eV": 0.3, "dimensions_of_bonding": 3, "is_polar": true, "nearest_neighbours_Å": {"P–O": 1.5, "V–O": 1.91, "Sb–O": 2.22}, "neighbours": {"V1": "6 O at 2.00 to 2.12 Å [VO₆ octahedron, angles 76 to 105°]", "V2 and V5": "6 O at 1.95 to 2.10 Å [VO₆ octahedron, angles 76 to 103°]", "V3": "6 O at 1.91 to 2.01 Å [VO₆ octahedron, angles 76 to 102°]", "V4": "6 O at 2.05 to 2.15 Å", "Sb": "6 O at 2.22 to 2.31 Å", "P1, P2, P3, P4, P5 and P6": "4 O at 1.50 to 1.59 Å", "O1, O6, O7, O10, O11, O15, O16, O19 and O21": "1 P at 1.55 to 1.58 Å and 2 V at 1.97 to 2.15 Å", "O2, O14 and O20": "1 P at 1.51 Å and 1 Sb at 2.22 to 2.27 Å (P–O–Sb 116 to 120°)", "O3, O18 and O23": "1 P at 1.58 to 1.59 Å, 1 V at 2.04 to 2.12 Å and 1 Sb at 2.22 to 2.31 Å", "O4, O5, O8, O9, O12, O13, O17, O22 and O24": "1 P at 1.50 to 1.52 Å and 1 V at 1.91 to 2.01 Å (P–O–V 147 to 167°)"}, "shortest_distances_of_other_pairs_Å": {"V–V": 2.86, "V–Sb": 3.1}, "lowest_mixture_of_other_formulas": [{"formula": "VPO4", "space_group": "Cmcm", "share_of_atoms": 0.833, "formation_energy_eV_per_atom": -2.574, "structure_is_from": "the Materials Project"}, {"formula": "SbPO4", "space_group": "P2_1/m", "share_of_atoms": 0.167, "formation_energy_eV_per_atom": -2.124, "structure_is_from": "the Materials Project"}], "energy_above_that_mixture_meV_per_atom": 92}, "notes_on_the_results": {"notes": ["The crystal's relaxation began in space group R3 with 36 atoms in the primitive cell, and didn't keep that symmetry.", "Through its 6 O, V1 shares faces with 1 V and 1 Sb, and corners with 6 P. Through their 6 O, V2, V3 and V5 each share a face with 1 V, and corners with 6 P. Through its 6 O, V4 shares faces with 2 V, and corners with 6 P. Through its 6 O, Sb shares a face with 1 V, and corners with 6 P. Through its 4 O, each P shares corners with 5 V and 1 Sb.", "No other structure of this formula was found to lie lower.", "The magnetic order is undecided, since the lowest states are too close to rank with confidence.", "Occupations of the d shells' natural orbitals, out of 1 for each spin, with U = 1 eV on V: V1, majority 0.99 × 2, 0.23, 0.20, 0.14 and minority 0.19, 0.18, 0.09, 0.06 × 2; V2, majority 0.99, 0.98, 0.23, 0.20, 0.14 and minority 0.20, 0.18, 0.10, 0.07, 0.06; V3, majority 0.99, 0.82, 0.26, 0.23, 0.16 and minority 0.23, 0.21, 0.12, 0.09, 0.07; V4, majority 0.99, 0.98, 0.35, 0.20, 0.17 and minority 0.17, 0.15, 0.06, 0.05, 0.04. Other sites are left out.", "The electrons with a U may settle in several states, and this is the lowest that a search found in this cell. The orbitals with a U have less symmetry than the starting structure, and the atoms were free to follow.", "The band gap is indirect, from the zone-boundary point k = (0, 0.5, 0) to the zone-boundary point k = (0, 0.5, 0.5). Both edges of the gap belong to the majority spin. The least direct gap within one spin lies at a point near k = (−0.12, 0.49, 0.15). Here k is in the reciprocal axes of the conventional cell.", "Spin–orbit coupling changes the gap by at most a third, and on average narrows the direct gaps by under a third of the least one, so the bands are taken not to be inverted by it."]}, "run_times": {"relaxation_and_ground_state": ["The learned potential PET-OMat, first guess at the structure, which DFT may not use (36 atoms): 20 s on 4 vCPUs (AMD EPYC).", "r²SCAN+U single point, 39 runs (spin-polarised): from 67 s (36 atoms, 3×3×3 k-mesh) to 15 min (72 atoms, 24 k-points, light settings) on 16 vCPUs, summing to 5.3 h.", "r²SCAN+U single point, 8 runs (spin-polarised): from 7.5 min (72 atoms, 24 k-points, light settings) to 32 min (72 atoms, 60 k-points) on 32 vCPUs, summing to 1.9 h.", "r²SCAN+U search for the lowest filling of the orbitals, 3 runs (36 atoms, spin-polarised, light settings): from 6.7 min (8 k-points) to 23 min (9 k-points) on 4 vCPUs (AMD EPYC), summing to 37 min.", "r²SCAN+U single point, 10 runs (36 atoms): from 33 s (48 k-points, light settings) to 1.7 min (3×3×3 k-mesh, spin-polarised) on 16 vCPUs, summing to 10 min.", "r²SCAN+U relaxation, 12 runs (spin-polarised): from 5.4 min (36 atoms, 50 k-points, 21 steps) to 27 min (36 atoms, 120 k-points, 19 steps) on 16 vCPUs, summing to 2.4 h.", "r²SCAN+U single point, with its SCF unconverged, 8 runs (spin-polarised): from 11 min (72 atoms, 24 k-points, light settings) to 56 min (72 atoms, 60 k-points) on 16 vCPUs, summing to 2.6 h.", "r²SCAN+U single point with band energies, 3 runs (36 atoms, spin-polarised): from 38 s (3×3×3 k-mesh, bands at 21 k-points) to 4.1 min (120 k-points, bands at 162 k-points) on 16 vCPUs (AMD EPYC), summing to 6.5 min.", "r²SCAN+U+SOC single point with band energies, 2 runs (36 atoms, 3×3×3 k-mesh): 91 s (with a search for the band edges over many further k-points) and 4.3 min (bands at 21 k-points) on 16 vCPUs.", "Together these used 233 vCPU-hours."]}}